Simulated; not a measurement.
{"formula": "Ba2CuF6", "space_group": "Cmce", "property": "lattice thermal conductivity", "of": {"temperature_K": 300}, "method": {"name": "the phonons' Boltzmann equation with three-phonon, four-phonon and isotope scattering but none by spins, and wave-like tunnelling between branches, on forces from r²SCAN", "program": "The DFT code, phono3py 4.13 and FourPhonon 1.3, with our own scripts for the force constants", "known_error": "In our test of r²SCAN near 300 K on 7 crystals with such strongly damped phonons, it was typically a factor of 1.4 from the measured value, and mostly too low. None of those was a metal or a magnet, or held hydrogen."}, "notes": ["The conductivity is a mean over directions, for the perfect lattice as it is at 0 K, whether or not that survives to this temperature.", "The force constants were fitted to the forces in 78 randomly displaced supercells, with Born charges found by perturbation theory with PBEsol+U, on the crystal as relaxed in that, with a U of 7 eV on Cu.", "The forces are those of the ferromagnetic state that was calculated, at 0 K. Heat that the spins carry is left out, and so is their scattering of phonons. That scattering would lower the lattice's part, above all where the spins are disordered. In our test at 300 K, MnF₂, MnO and MnTe, and NiO and Fe₂O₃ with a U, came out at 0.7 to 1.4 times their measured conductivities, but Cr₂O₃ at 3.4 times.", "The strongest bonds set the cubic forces' share, which says little of a loosely held atom.", "The carriers' medians are weighted by the heat that each mode carries, and that of the free path needn't be the product of the other two. These medians follow whichever modes still carry the heat, so more scattering can raise them.", "Branches are counted from the lowest at each wavevector.", "The phonons' mesh has 378 wavevectors, and a listed mode's share of the heat is that of all its equivalent wavevectors together. The modes nearest Γ also stand for the longer waves that the mesh misses, so their shares, and those of the lowest frequencies, depend on the mesh. The four-phonon rates are sampled at random, so the lifetime and share of a mode that is scattered mostly that way can be far off.", "Tunnelling between branches is in the conductivity, and is left out of the shares of the heat and of the medians.", "The grains' walls are taken to scatter every phonon. The values by axis within one grain have the bulk crystal's tunnelling.", "An element's sites are numbered in the order in which the structure lists them.", "The heat capacity and the diffusivity too are the vibrations' alone.", "Wavevectors q are in the reciprocal axes of the conventional cell.", "The remaining notes are on the crystal's structure and ground state.", "r²SCAN can choose the wrong magnetic order, or give one to a crystal that really has none."], "caution": "Some of these results are doubtful; see the notes after them.", "structure": {"cell": {"a": 15.785, "b": 5.831, "c": 5.925}, "sites": [["Ba", "8d", 0.35, 0, 0], ["Cu", "4a", 0, 0, 0], ["F", "8d", 0.1188, 0, 0], ["F", "8e", 0.25, 0.248, 0.25], ["F", "8f", 0, 0.2843, 0.1687]], "relaxed_in": "r²SCAN", "starting_structure": "a measured one from the Crystallography Open Database"}, "values": {"conductivity_W_per_m_K": 0.98, "conductivity_by_axis_W_per_m_K": {"a": 0.77, "b": 1.1, "c": 1.0}, "isotopically_pure_conductivity_W_per_m_K": 0.98, "conductivity_in_100_nm_grains_W_per_m_K": 0.9, "conductivity_by_axis_within_one_100_nm_grain_W_per_m_K": {"a": 0.7, "b": 1.1, "c": 0.95}, "frequency_below_which_heat_is_carried_in_100_nm_grains_cm-1": {"50%": 54, "90%": 260}, "percent_of_heat_by_the_lowest_three_branches_in_100_nm_grains": 53, "lattice_thermal_diffusivity_mm2_per_s": 0.4, "isochoric_heat_capacity_MJ_per_m3_K": 2.46, "heat_carriers": {"median_free_path_nm": 3.2, "median_speed_km_per_s": 1.8, "median_lifetime_ps": 1.9, "percent_of_heat_capacity_that_carries_half_the_heat": 1.3}, "frequency_below_which_heat_is_carried_cm-1": {"50%": 46, "90%": 255}, "percent_of_heat_by_frequency_cm-1": {"0 to 50": 52, "50 to 100": 21, "100 to 150": 6, "150 to 200": 2, "200 to 250": 8, "250 to 300": 5, "300 to 350": 4, "over 350": 2}, "percent_of_heat_by_branch": {"1": 16, "2": 29, "3": 13, "4": 4, "5": 2, "6": 1, "7 to 54": 35}, "modes_that_carry_the_most_heat": [{"branch": 3, "at": "q = (1/3, 0, 0)", "equivalent_wavevectors": 2, "frequency_cm-1": 28, "speed_km_per_s": 3.9, "lifetime_ps": 14, "percent_of_heat": 5.0}, {"branch": 2, "at": "q = (0, 1/9, 0)", "equivalent_wavevectors": 2, "frequency_cm-1": 16, "speed_km_per_s": 2.5, "lifetime_ps": 38, "percent_of_heat": 4.9}, {"branch": 2, "at": "q = (0, 0, 1/7)", "equivalent_wavevectors": 2, "frequency_cm-1": 20, "speed_km_per_s": 2.4, "lifetime_ps": 27, "percent_of_heat": 4.6}, {"branch": 2, "at": "q = (1/3, 1/9, 1/7)", "equivalent_wavevectors": 8, "frequency_cm-1": 25, "speed_km_per_s": 1.9, "lifetime_ps": 8.0, "percent_of_heat": 2.3}, {"branch": 2, "at": "q = (1/3, 1/9, 0)", "equivalent_wavevectors": 4, "frequency_cm-1": 20, "speed_km_per_s": 2.2, "lifetime_ps": 9.4, "percent_of_heat": 1.9}, {"branch": 1, "at": "q = (0, 0, 1/7)", "equivalent_wavevectors": 2, "frequency_cm-1": 15, "speed_km_per_s": 1.9, "lifetime_ps": 13, "percent_of_heat": 1.3}, {"branch": 2, "at": "q = (1/3, 0, 1/7)", "equivalent_wavevectors": 4, "frequency_cm-1": 26, "speed_km_per_s": 2.4, "lifetime_ps": 5.3, "percent_of_heat": 1.3}, {"branch": 1, "at": "q = (1/3, 1/9, 0)", "equivalent_wavevectors": 4, "frequency_cm-1": 18, "speed_km_per_s": 1.8, "lifetime_ps": 9.4, "percent_of_heat": 1.3}], "heat_capacity_weighted_anharmonic_linewidth_percent_of_frequency": 7.8, "cubic_forces_at_classical_thermal_displacements_percent_of_harmonic": 23, "four_phonon_percent_of_heat_carrying_phonons_scattering": 22, "tunnelling_percent_of_conductivity": 37}, "ground_state": {"method": "r²SCAN", "program": "dft", "energy_above_hull_meV_per_atom": 0, "magnetic_order": "ferromagnetic", "kind_of_order_is_decided_in_this_method": false}, "notes_on_the_results": {"notes": ["The conductivity would be 23% higher without four-phonon scattering, and unchanged in the relaxation-time approximation.", "Our own correction for the longest sound waves, which phono3py's mesh samples poorly, gives 8% of the conductivity.", "Tunnelling isn't calculated again for the mean values without four-phonon scattering, with one isotope of each element and in grains, but is held at 0.37 W/(m K).", "By the fitted force constants, the lowest optical mode at Γ is 34 cm⁻¹, with 75% of its kinetic energy on F (47% on F1 and 20% on F3) and 25% on Ba; and the lowest mode of the waves that double the cell, at the zone-boundary point q = (1, 0, 0), is 26 cm⁻¹, moving the atoms mostly along c, with 77% of its kinetic energy on Ba and 23% on F. Under 40 cm⁻¹ the fit can be off by tens of cm⁻¹, and can hide a weak instability.", "At 300 K its phonons are strongly damped. Heat then also shifts their frequencies, which is left out, and can change the value by a third or more.", "A separate calculation of its harmonic spectrum, by frozen waves, found no imaginary mode at its own wavevectors.", "The remaining notes are on the crystal's structure and ground state.", "The crystal's relaxation moved far from the starting structure.", "The magnetic order is undecided, since the lowest states are too close to rank with confidence.", "Without a U, the gap in r²SCAN of a compound with moments on an open d shell can be several times too narrow."]}, "run_times": {"this_property": ["Drawing of randomly displaced supercells: 2 s on 4 vCPUs (Intel Xeon).", "r²SCAN single point, 82 runs (spin-polarised): from 16 s (72 atoms, 4 k-points) to 99 s (90 atoms, 2×2×2 k-mesh) on 16 vCPUs (AMD EPYC), summing to 48 min.", "PBEsol+U single point, 5 runs (18 atoms, spin-polarised): from 6 s (24 k-points, light settings) to 18 s (160 k-points) on 4 vCPUs (AMD EPYC), summing to 49 s.", "PBEsol+U search for the lowest filling of the orbitals, 2 runs (18 atoms, 15 k-points, spin-polarised, light settings): 5 to 35 s each on 4 vCPUs (AMD EPYC).", "PBEsol+U relaxation (18 atoms, 36 k-points, spin-polarised, 6 steps): 9 s on 16 vCPUs (AMD EPYC).", "PBEsol+U single point with band energies, 2 runs (18 atoms, 160 k-points, spin-polarised): 12 s (bands at 4 k-points) and 15 s (bands at 63 k-points) on 16 vCPUs (AMD EPYC).", "PBEsol+U DFPT permittivity and Born charges with their ground state (18 atoms, 36 k-points, spin-polarised): 1.9 min on 16 vCPUs (AMD EPYC).", "phono3py and FourPhonon, phonon Boltzmann transport with three-phonon scattering and randomly sampled four-phonon processes, after a fit of force constants to given forces (18 atoms, 378 three-phonon q-points): 2.9 min on 16 vCPUs (AMD EPYC).", "Together these used 14 vCPU-hours."]}}